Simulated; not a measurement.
{"formula": "Cu2CoSn3S8", "space_group": "R-3m", "property": "plasma frequency and Fermi velocity", "method": {"name": "r²SCAN", "program": "The DFT code and BoltzTraP2 26.3.1", "known_error": "In our tests on 28 metals, its plasma frequencies missed the measured ones by 13% in the median and were mostly too high, most of all in the magnets Fe and FeSn, at 1.7 and 2.6 times the measured."}, "notes": ["BoltzTraP2 interpolated the bands from 231 irreducible k-points. The sums over the Fermi surface are at 300 K, without spin–orbit coupling. The plasma frequency is Drude's, unscreened. All electrons are taken to have one mean free path λ, which isn't calculated. Correlations that make electrons heavier are left out.", "These are the figures of the magnetic order that is given, and can change much with that order.", "The remaining notes are on the crystal's structure and ground state.", "Without a U, r²SCAN can turn an insulating sulfide or selenide with moments into a metal, as r²SCAN did GaV₄S₈ in our tests, though most such metals had no gap in HSE06 either.", "r²SCAN can give a metal moments that are too large, or that the real one lacks, and can choose the wrong order."], "caution": "Some of these results are doubtful; see the notes after them.", "values": {"plasma_frequency_eV": 1.01, "rms_fermi_velocity_1e5_m_per_s": 1.71, "resistivity_times_mean_free_path_1e-16_ohm_m2": 93.5, "lowest_plasma_frequency_eV": 0.88, "highest_plasma_frequency_eV": 1.07, "resistivity_times_mean_free_path_along_best_axis_1e-16_ohm_m2": 81.4, "resistivity_times_mean_free_path_along_worst_axis_1e-16_ohm_m2": 133, "spin_polarisation_of_current_percent": 100}, "structure": {"cell": {"a": 7.297, "c": 17.676}, "sites": [["Cu", "6c", 0, 0, 0.3844], ["Co", "3a", 0, 0, 0], ["Sn", "9d", 0.5, 0, 0.5], ["S", "6c", 0, 0, 0.2519], ["S", "18h", 0.1548, 0.8452, 0.0791]], "relaxed_in": "r²SCAN", "starting_structure": "a calculated one from the Materials Project"}, "ground_state": {"method": "r²SCAN", "program": "dft", "energy_above_hull_meV_per_atom": 2, "magnetic_order": "ferromagnetic"}, "notes_on_the_results": {"notes": ["The plasma frequency is 1.07 eV in the ab plane and 0.88 along c, with a root mean square of 1.01.", "The resistivity times λ is 81.4 × 10⁻¹⁶ Ω m² in the ab plane and 133 along c, with a harmonic mean of 93.5.", "The mean plasma frequency is 1.01 eV for the majority spin and 0.00 eV for the minority spin, which add in squares. In these sums the two spins have 0.26 and 0.00 states per eV and atom. With one relaxation time, the current's spin polarisation is 100%, in favour of the majority spin.", "In this method it has few carriers, whose number rests on a slight overlap of the bands, so these figures are only rough.", "The remaining notes are on the crystal's structure and ground state.", "The Co ions lie on a symmetry axis and, by a rough count from the net moment, may have their d level partly filled. Uniform strains that split it led to no clearly lower state, but no run started from a Jahn–Teller distortion that alternates from ion to ion. So r²SCAN could have missed a gap that needs such a distortion, or an order of the orbitals or charges."]}, "run_times": {"this_property": ["r²SCAN single point with band energies, 5 runs (14 atoms, 400 k-points, spin-polarised): from 27 s (bands at 85 k-points) to 65 s (bands at 320 k-points) on 16 vCPUs (AMD EPYC), summing to 3.7 min.", "BoltzTraP2, band interpolation and Boltzmann transport, 3 runs (14 atoms, 6 bands): from 3 s (44 irreducible k-points) to 4 s (231 irreducible k-points) on 4 vCPUs (AMD EPYC), summing to 10 s.", "Together these used 59 vCPU-minutes."]}}